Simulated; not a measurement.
{"formula": "CeO2", "space_group": "Fm-3m", "property": "a dopant's or impurity's charge states, levels and formation energy", "of": {"defect": "interstitial Ti"}, "series": ["Guests between the atoms in CeO2 (Fm-3m)", "Ti between the atoms in different crystals"], "results": {"r²SCAN": {"method": {"name": "r²SCAN supercell at one k-point, searched from several starting structures in PBEsol, corrected for its size, and set against HSE06's band edges, with the energies of the states that are stable or nearly so from a larger supercell of 117 atoms", "program": "VASP 6.6.1 for the supercells and the alignment of the band edges, and our DFT code for the host's permittivities, gap in HSE06 and competing phases, with our own scripts for the search, the relaxations and the size correction", "known_error": "As it's run here, against 10 measured levels of interstitials (all in Si or Ge), this method was 0.08 eV off on average, or 7% of the gap (18% at worst), where guessing mid-gap is 27% off. Any that it didn't find in the gap (2) count as at its edge. That passed our mark. The tests of the method as it's run here weren't blind: the calculation, and our rules for which values count, were refined after results on those cases had been seen, though nothing was fitted to them. Formation energies were checked only for 8 interstitial 3d metals in Si, and were 0.43 eV (16%) from measured ones on average, and mostly too low.", "formation_energies": "They are VASP's, all lowered by 0.30 eV, which is our DFT code's difference from it on single points at a charge of +4, each with its own elements. That is because VASP's PAW files here are lighter. At a charge of +2 the shifted energy still lies about 0.20 eV below our DFT code's. The codes' difference can change with the guest's valence and bonds, so at another charge most of that shift may not apply."}, "values": {"host_band_gap_in_HSE06_eV": 3.63, "stable_charges": [4, 2, 1], "further_charges_may_be_stable": true, "transition_levels": [{"charges": "+4/+2", "above_valence_band_eV": 2.08, "below_conduction_band_eV": 1.54}, {"charges": "+2/+1", "above_valence_band_eV": null, "below_conduction_band_eV": null}], "formation_energy_with_fermi_level_at_valence_band_top_eV": {"+4": -7.01, "+3": -4.81, "+2": -2.84, "+1": null}, "formation_energy_with_fermi_level_in_mid_gap_eV": 0.25, "growth_for_these_energies": {"favours_the_defect": "most", "chemical_potentials_from_elements_at_0_K_eV": {"Ti": -3.72}, "in_equilibrium_with": ["solid Ce₅Ti₂O₁₂ from Alexandria", "solid Ce₁₁O₂₀ from the Materials Project"]}, "unpaired_electrons": {"+4": 0, "+2": 2}}, "bader_charges": {"method": "Bader's partition of r²SCAN's density in our DFT code, on VASP's structures and spins, in units of e. They are usually much smaller than formal charges.", "by_the_cell's_charge": {"+5": {"guest": 2.21, "nearest_neighbours": [{"element": "O", "count": 6, "mean_charge": -1.1, "in_the_perfect_crystal": -1.2}]}, "+4": {"guest": 2.19, "nearest_neighbours": [{"element": "O", "count": 6, "mean_charge": -1.18, "in_the_perfect_crystal": -1.2}]}, "+2": {"guest": 1.78, "nearest_neighbours": [{"element": "O", "count": 8, "mean_charge": -1.23, "in_the_perfect_crystal": -1.2}]}}}, "second_code": {"method": "Our DFT code repeated the stable states in r²SCAN as single points on VASP's structures and spins, with its own PAW files and its own energies of the elements. It then searched each for a lower electronic state, with the spin free and the atoms held. The structures, the band edges, any change in a larger supercell and any hydrogen-like estimate are taken from the first calculation, so those aren't checked.", "levels_above_valence_band": {"(+4/+2)": {"VASP_eV": 2.08, "dft_eV": 2.19, "difference_as_percent_of_the_gap": 2.8}}, "formation_energy_from_the_elements_in_mid_gap": {"VASP_eV": -3.18, "dft_eV": -3.48, "difference_as_percent": -9.3}, "search_by_charge": {"+5": "It found no state more than 0.05 eV lower.", "+4": "It found no state more than 0.05 eV lower.", "+2": "It found no state more than 0.05 eV lower."}}}, "HSE06": {"method": {"name": "HSE06 supercell at one k-point, with the atoms relaxed from where r²SCAN left them after a search in PBEsol, and also from where the other hybrid did, and corrected for its size, with r²SCAN's changes of energy in a larger supercell of 117 atoms", "program": "Our DFT code, after the semilocal runs in VASP 6.6.1, with our own scripts for the search, the relaxations and the size correction", "known_error": "As it's run here, against 9 measured levels of interstitials (all in Si or Ge), this method was 0.13 eV off on average, or 12% of the gap (28% at worst), where guessing mid-gap is 26% off. Any that it didn't find in the gap (2) count as at its edge. That missed our pass mark, since it lacked over a fifth of the levels. It gave no value for 1 more. The tests of the method as it's run here weren't blind: the calculation, and our rules for which values count, were refined after results on those cases had been seen, though nothing was fitted to them."}, "values": {"host_band_gap_eV": 3.63, "stable_charges": [4, 2, 1, 0], "further_charges_may_be_stable": true, "transition_levels": [{"charges": "+4/+2", "above_valence_band_eV": 2.55, "below_conduction_band_eV": 1.08}, {"charges": "+2/+1", "above_valence_band_eV": 2.93, "below_conduction_band_eV": 0.7, "doubt": "One of its states may have a widely spread carrier, so it is less sure"}, {"charges": "+1/0", "above_valence_band_eV": 2.97, "below_conduction_band_eV": 0.66, "doubt": "One of its states may have a widely spread carrier, so it is less sure"}]}}, "DD-RSH-CAM": {"method": {"name": "DD-RSH-CAM supercell at one k-point, with the atoms relaxed from where r²SCAN left them after a search in PBEsol, and corrected for its size, with r²SCAN's changes of energy in a larger supercell of 117 atoms", "program": "Our DFT code, after the semilocal runs in VASP 6.6.1, with our own scripts for the search, the relaxations and the size correction", "known_error": "As it's run here, against 9 measured levels of interstitials (all in Si or Ge), this method was 0.23 eV off on average, or 20% of the gap (54% at worst), and mostly too high, where guessing mid-gap is 26% off. Any that it didn't find in the gap (2) count as at its edge. That missed our pass mark, since it lacked over a fifth of the levels. It gave no value for 1 more. The tests of the method as it's run here weren't blind: the calculation, and our rules for which values count, were refined after results on those cases had been seen, though nothing was fitted to them."}, "values": {"host_band_gap_eV": 5.13, "stable_charges": [4, 2, 1, 0], "further_charges_may_be_stable": true, "transition_levels": [{"charges": "+4/+2", "above_valence_band_eV": 3.02, "below_conduction_band_eV": 2.11}, {"charges": "+2/+1", "above_valence_band_eV": 3.35, "below_conduction_band_eV": 1.79}, {"charges": "+1/0", "above_valence_band_eV": 4.08, "below_conduction_band_eV": 1.06}]}}}, "formation_energy_from_the_elements_in_mid_gap": {"about": "The guest comes from its element at 0 K, and any atom that it replaces returns to its own, so no compound limits their chemical potentials. The Fermi level is in the middle of HSE06's gap, and each method has its own lowest charge there. The elements have r²SCAN's structures and magnetic orders in each method, but for weak moments and moves worth under 0.05 eV, and any change that r²SCAN found in a larger supercell is added in each. Unless it's noted otherwise, the r²SCAN and rev-vdW-DF2 values are VASP's, shifted by our DFT code's difference from it on single points in r²SCAN. The HSE06 value comes from the same code and supercells as its levels, with no dispersion forces. The rev-vdW-DF2 value comes from single points in VASP on r²SCAN's structures and spins, at each charge within 0.5 eV of the lowest in r²SCAN. HSE06's and rev-vdW-DF2's formation energies haven't been checked against measurements. HSE06's value rests on elemental Ti, and a hybrid is poorly suited to a metal with partly filled d bands. The shift of VASP's values is 0.30 eV downwards.", "r²SCAN": {"program": "VASP, shifted towards our DFT code", "charge": 4, "energy_eV": -3.48}, "HSE06": {"program": "our DFT code", "charge": 4, "energy_eV": -4.53, "by_charge_with_fermi_level_at_valence_band_top_eV": {"+4": -11.79, "+2": -6.7, "+1": -3.77, "0": -0.79}}, "rev-vdW-DF2": {"program": "VASP, shifted towards our DFT code", "charge": 4, "energy_eV": -2.72}, "agreement": {"on_the_sign": "they agree", "spread_eV": 1.81, "spread_as_percent_of_the_mean_size": 51}}, "explaining_quantities": {"about": "These are for the first supercell, and the charges that came out stable, except those whose energy is only an estimate. Each functional relaxes from the last one's structure, and stops once it's predicted to gain under 8 meV more (16 in r²SCAN, after its first step), so distances may be a few hundredths of an Å off its own minimum, or still the last one's. One k-point can split bonds that should be equal, by as much as 6% for a soft centre in a narrow gap, and so a splitting of that size doesn't show a real distortion. A guest's move off its site may be false too. Orbitals are Kohn–Sham ones at the supercell's one k-point, which misses the band edges, and count from that functional's own valence-band top with no correction for the cell's charge, so they aren't transition levels. The nearest atoms needn't all be bonded.", "host_band_edges_on_r²SCAN's_structure_with_the_mean_potentials_aligned": {"r²SCAN": {"valence_band_top_eV": 0.0, "conduction_band_bottom_eV": 2.16}, "HSE06": {"valence_band_top_eV": -0.56, "conduction_band_bottom_eV": 3.07}}, "host_static_permittivity_in_r²SCAN_principal_values": [28.2, 28.2, 28.2], "r²SCAN": {"moments_and_shares": "within VASP's atomic spheres", "by_charge": {"+5": {"is_settled": false, "nearest_atoms_Å": {"O": [1.87, 1.93, 1.95, 1.95, 2.12, 2.18]}, "largest_move_of_a_host_atom_Å": 0.58, "the_cell's_moment_μB": 1, "moment_on_the_guest_μB": -0.03, "highest_filled_orbital": {"eV": -0.07, "percent_on_the_guest": 0}, "lowest_empty_orbital": {"eV": 1.0, "percent_on_the_guest": 1}}, "+4": {"no_atom_moved_in_this_functional": true, "nearest_atoms_Å": {"O": [1.89, 1.9, 1.92, 1.93, 2.23, 2.23]}, "largest_move_of_a_host_atom_Å": 0.58, "the_cell's_moment_μB": 0, "highest_filled_orbital": {"eV": -0.05, "percent_on_the_guest": 0}, "lowest_empty_orbital": {"eV": 2.02, "percent_on_the_guest": 16}}, "+2": {"nearest_atoms_Å": {"O": [2.21, 2.21, 2.22, 2.22, 2.23, 2.24, 2.24, 2.24]}, "largest_move_of_a_host_atom_Å": 0.16, "the_cell's_moment_μB": 2, "moment_on_the_guest_μB": 1.11, "highest_filled_orbital": {"eV": 1.43, "percent_on_the_guest": 53}, "lowest_empty_orbital": {"eV": 2.16, "percent_on_the_guest": 0}}}}, "HSE06": {"moments_and_shares": "Hirshfeld's and Voronoi's, in our DFT code", "by_charge": {"+5": {"is_settled": false, "nearest_atoms_Å": {"O": [1.82, 1.87, 1.89, 1.93, 2.12, 2.24]}, "largest_move_of_a_host_atom_Å": 0.66, "the_cell's_moment_μB": 1, "moment_on_the_guest_μB": -0.01, "highest_filled_orbital": {"eV": -0.06, "percent_on_the_guest": 0}, "lowest_empty_orbital": {"eV": 2.44, "percent_on_the_guest": 1}}, "+4": {"nearest_atoms_Å": {"O": [1.85, 1.85, 1.86, 1.86]}, "largest_move_of_a_host_atom_Å": 0.62, "the_cell's_moment_μB": 0, "highest_filled_orbital": {"eV": -0.05, "percent_on_the_guest": 0}, "lowest_empty_orbital": {"eV": 3.59, "percent_on_the_guest": 14}}, "+2": {"nearest_atoms_Å": {"O": [2.23, 2.23, 2.24, 2.24, 2.25, 2.25, 2.25, 2.25]}, "largest_move_of_a_host_atom_Å": 0.17, "the_cell's_moment_μB": 2, "moment_on_the_guest_μB": 1.23, "highest_filled_orbital": {"eV": 1.75, "percent_on_the_guest": 57}, "lowest_empty_orbital": {"eV": 3.67, "percent_on_the_guest": 0}}, "+1": {"nearest_atoms_Å": {"O": [2.17, 2.23, 2.23, 2.24, 2.24, 2.25, 2.25, 2.26]}, "largest_move_of_a_host_atom_Å": 0.18, "the_cell's_moment_μB": 1, "moment_on_the_guest_μB": 1.23, "highest_filled_orbital": {"eV": 2.75, "percent_on_the_guest": 0}, "lowest_empty_orbital": {"eV": 3.68, "percent_on_the_guest": 0}}, "0": {"nearest_atoms_Å": {"O": [2.17, 2.17, 2.24, 2.24, 2.24, 2.24, 2.27, 2.27]}, "largest_move_of_a_host_atom_Å": 0.19, "the_cell's_moment_μB": 0, "moment_on_the_guest_μB": -1.22, "highest_filled_orbital": {"eV": 2.76, "percent_on_the_guest": 0}, "lowest_empty_orbital": {"eV": 3.68, "percent_on_the_guest": 0}}}}, "DD-RSH-CAM": {"moments_and_shares": "Hirshfeld's and Voronoi's, in our DFT code", "by_charge": {"+5": {"is_settled": false, "nearest_atoms_Å": {"O": [1.82, 1.86, 1.87, 1.9, 2.13, 2.25]}, "largest_move_of_a_host_atom_Å": 0.68, "the_cell's_moment_μB": 1, "moment_on_the_guest_μB": -0.01, "highest_filled_orbital": {"eV": -0.1, "percent_on_the_guest": 0}, "lowest_empty_orbital": {"eV": 3.21, "percent_on_the_guest": 1}}, "+4": {"nearest_atoms_Å": {"O": [1.84, 1.84, 1.84, 1.84]}, "largest_move_of_a_host_atom_Å": 0.63, "the_cell's_moment_μB": 0, "highest_filled_orbital": {"eV": -0.09, "percent_on_the_guest": 0}, "lowest_empty_orbital": {"eV": 4.69, "percent_on_the_guest": 31}}, "+2": {"nearest_atoms_Å": {"O": [2.24, 2.24, 2.25, 2.25, 2.26, 2.26, 2.26, 2.26]}, "largest_move_of_a_host_atom_Å": 0.16, "the_cell's_moment_μB": 2, "moment_on_the_guest_μB": 1.35, "highest_filled_orbital": {"eV": 1.79, "percent_on_the_guest": 63}, "lowest_empty_orbital": {"eV": 5.05, "percent_on_the_guest": 14}}, "+1": {"nearest_atoms_Å": {"O": [2.16, 2.23, 2.24, 2.25, 2.25, 2.27, 2.27, 2.29]}, "largest_move_of_a_host_atom_Å": 0.19, "the_cell's_moment_μB": 1, "moment_on_the_guest_μB": 1.34, "highest_filled_orbital": {"eV": 1.86, "percent_on_the_guest": 0}, "lowest_empty_orbital": {"eV": 5.04, "percent_on_the_guest": 14}}, "0": {"nearest_atoms_Å": {"O": [2.28, 2.28, 2.28, 2.28, 2.29, 2.29, 2.29, 2.29]}, "largest_move_of_a_host_atom_Å": 0.18, "the_cell's_moment_μB": 0, "moment_on_the_guest_μB": -1.39, "highest_filled_orbital": {"eV": 2.25, "percent_on_the_guest": 0}, "lowest_empty_orbital": {"eV": 5.01, "percent_on_the_guest": 16}}}}}, "structure": {"host": {"relaxed_in": "r²SCAN", "relaxed_by": "our DFT code", "cell": {"a": 5.438}, "sites": [["Ce", "4a", 0, 0, 0], ["O", "8c", 0.25, 0.25, 0.25]], "starting_structure": "a measured one from the Crystallography Open Database"}, "defect_in_r²SCAN": {"supercell_vectors_Å": [[-2.719, 5.438, 8.156], [8.156, 5.438, 2.719], [-8.156, 5.438, -2.719]], "the_16_nearest_atoms_from_the_guest_by_charge_Å": {"+5, not settled": [["O", 1.12, 0.87, 1.21], ["O", -0.99, -1.25, 1.09], ["O", 1.09, -1.28, -0.98], ["O", -1.23, 1.06, -1.08], ["O", -1.37, 1.25, 1.04], ["O", 1.3, 1.19, -1.29], ["O", -1.42, -1.51, -1.45], ["O", 1.52, -1.69, 1.54], ["Ce", 0.08, 2.9, -0.03], ["Ce", 0.04, -0.3, -2.92], ["Ce", -2.97, -0.32, -0.04], ["Ce", 2.98, -0.28, 0.08], ["Ce", 0.12, -0.4, 3.0], ["Ce", 0.06, -3.12, 0.03], ["O", -1.31, 1.08, 3.94], ["O", 1.42, 3.8, 1.4]], "+4": [["O", 1.14, 0.94, 1.18], ["O", -1.16, 0.89, -1.2], ["O", -1.07, -1.25, 0.99], ["O", 1.01, -1.26, -1.06], ["O", 1.34, 1.22, -1.3], ["O", -1.37, 1.22, 1.27], ["O", 1.43, -1.61, 1.46], ["O", -1.48, -1.66, -1.52], ["Ce", -0.02, 2.84, -0.02], ["Ce", 2.94, -0.24, 0.01], ["Ce", 0.0, -0.3, 2.94], ["Ce", -2.97, -0.25, -0.07], ["Ce", -0.04, -0.3, -2.97], ["Ce", -0.03, -3.11, -0.03], ["O", 1.34, 3.83, 1.36], ["O", -1.39, 3.81, -1.42]], "+2": [["O", 1.27, 1.27, 1.28], ["O", -1.27, 1.27, -1.29], ["O", -1.29, -1.28, 1.27], ["O", 1.29, -1.28, -1.28], ["O", -1.3, 1.28, 1.28], ["O", 1.3, 1.28, -1.29], ["O", -1.28, -1.3, -1.3], ["O", 1.29, -1.3, 1.3], ["Ce", 0.0, 2.87, 0.0], ["Ce", -0.01, -0.01, 2.88], ["Ce", 2.88, -0.01, 0.01], ["Ce", -2.88, -0.01, -0.01], ["Ce", 0.01, -0.01, -2.88], ["Ce", 0.0, -2.88, 0.0], ["O", 1.38, 4.08, 1.37], ["O", -1.37, 4.08, -1.38]]}}}, "notes": {"on all the methods": ["Charges from +5 to 0 were calculated, in a supercell of 60 atoms whose images lie 10.2 Å apart. There, at one mean-value k-point, away from Γ, VASP relaxed 67 defect structures with PBEsol, and then, with r²SCAN, the best at each charge that the defect held. A relaxation stops, often at its first step in the second functional, once it is predicted to gain under 4 meV more in the first or 8 meV in the second (16 after its first step), and that gain is counted. One that runs out of steps may have up to 50 meV left. The size correction (after Kumagai and Oba) uses a static permittivity of 28. Of the structures in PBEsol, 48 began from random places, at charges of +5, +4, +3 and +2. Where PBEsol left other forms near the best there, the lowest few were relaxed in r²SCAN too. Last, four in PBEsol began from the best structure of a nearby charge. That stage found no clearly lower state that is counted. Since the first supercell's size can decide between close structures, two more of them, at charges of +4 and +2, were relaxed in r²SCAN in a larger one too. No clearly lower state came of that.", "Only its likeliest places and some random ones were calculated, so a lower one may have been missed.", "A guest that takes a host atom's site, and leaves that atom between the others, can count as this defect too, but the search often misses such forms. The values aren't compared with those of the two as separate defects, which may cost less.", "Only the nearest neighbours are listed, so longer bonds may be left out.", "Every value leaves out spin–orbit coupling, which in r²SCAN narrows the host's gap by 0.07 eV (3%).", "The host was relaxed with its symmetry kept. On a coarser k-mesh that both codes took, VASP's gap with the supercell's PAW files differs from our DFT code's in HSE06 by −0.149 eV (−4.1%), and in DD-RSH-CAM by −0.248 eV (−4.8%). The conduction-band bottom is set by our DFT code's gap, so depths below it from VASP's cells would change by as much against VASP's own.", "DD-RSH-CAM's share of exact exchange comes from the electronic permittivity in r²SCAN, and wasn't made self-consistent. Fitted to the screening in the random-phase approximation on r²SCAN's bands, its inverse range is 1.46 Å⁻¹.", "The search can still miss a lower structure. In 91 settled defects of a random sample, twelve further random starting structures at each charge that they held lowered the least energy at some Fermi level by over 0.1 eV in 11, in r²SCAN's first supercell. The median of those falls was 0.4 eV (17% of the gap), and the largest 1.9 eV. Counting unstable charges too, 27 of 424 states fell by over 0.1 eV. This record's values include no such further random structures.", "To scale any error here, 0.1 eV is 2.8% of this crystal's gap in HSE06. The tests and other runs of ours that the methods' notes cite mostly used earlier builds of the programs."], "on r²SCAN": ["Aligned by the mean electrostatic potential, HSE06's valence-band top lies 0.56 eV below r²SCAN's, and its conduction-band bottom 0.91 eV above r²SCAN's, whose gap is 2.16 eV with the supercell's settings. Unless it is said below, a deep level stays put while those edges move, so its depth changes by that edge's shift.", "With r²SCAN, VASP also relaxed the states that are stable or nearly so in a larger supercell, of 117 atoms whose images lie 12.8 Å apart, and corrected them likewise. That changed their energies by +0.04 eV at +5, −0.05 eV at +4, −0.02 eV at +3 and −0.01 eV at +2. The results include those changes, while the structures and the relaxation that follows a capture are the first cell's. Any other charge takes the change of the nearest one that was repeated. Counting from the valence-band top, the first cell alone gave (+5/+4) at 0.32 eV; (+4/+2) at 2.07 eV; (+2/+1) not settled; (+1/0) not settled. Not all of that is settled.", "The level (+4/+2) takes more than one electron at once (negative U), and there the charge +3 lies 0.11 eV higher. The level (+2/+1) isn't given: a further electron may well be held like the one before it, but this method can't show how deeply. It isn't known whether the defect can turn negative.", "At a charge of +4, it has 6 O at 1.89 to 2.23 Å. At a charge of +5, with one unpaired electron and 83% of the atoms' spin on two O, it has 6 O at 1.87 to 2.18 Å. At a charge of +2, with two unpaired electrons and 49% of the atoms' spin on one Ti, it has 8 O at 2.21 to 2.24 Å.", "From its element at 0 K, whatever else that would form, it costs 3.72 eV less.", "The atoms then move, by 4.2 amu^½ Å in mass-weighted distance, and give 0.57 eV to phonons, so the emission peaks at 1.40 eV. Of that relaxation, 0.26 eV is the correction for the cell's size, mostly for the ions' polarisation beyond it. The motion and its forces are only those within the cell. By the forces that set off that motion, the phonons' mean energy is 45 meV, and so the Huang–Rhys factor is 13. That makes the band 0.38 eV wide at half its height in the cold, and 0.45 eV at 300 K. The two states' parabolas cross 0.85 eV up, which is the classical barrier to capture without light. Any error in HSE06's gap passes into these energies. That isn't among the levels above, since the state at a charge of +3 misses being stable by 0.11 eV where it comes nearest. In that state, with one unpaired electron and 59% of the atoms' spin on one Ti and two Ce, it has 6 O at 1.95 to 2.28 Å. Stiff modes rule the phonons' mean energy, so the Huang–Rhys factor is a lower bound. This isn't the light of a transition within Ti's own d or f shells, which wasn't calculated. In our tests of an earlier version of this method in GaN, emission peaks were 0.15 to 0.9 eV too low, or 4 to 26% of its gap.", "Where Ti has a partly filled d or f shell, its levels are less sure, since r²SCAN misplaces such a shell. Much of the conduction-band bottom lies on Ce, whose 4f levels r²SCAN misplaces, so the defect's levels are less sure than usual. At a charge of +5 the correction for the cell's size is 2.1 eV. It takes the charge as a point, and hasn't been tested here at so high a charge, so what rests on that state is less sure than usual.", "At a charge of +5 the last hole lies on the host, is repelled by the defect, and is bound by less than the valence-band top moves from r²SCAN to HSE06, so that charge isn't counted. Whether a charge more positive than +4 is stable isn't known, since that turns on an energy that this method can't give. Whether a charge more negative than +1 is stable isn't known, since that turns on an energy that this method can't give.", "These numbers aren't settled, and are only for information. With the Fermi level at the valence-band top, the formation energy came out at −7.25 eV at a charge of +5, 0.62 eV or less at +1 and 4.19 eV or less at 0. A bound isn't a run's energy, but that of the next charge with a weakly bound carrier added. Counted from the valence-band top, the runs put the level (+5/+4) at 0.24 eV.", "O₂ is taken as no richer than at 1000 K and 1 bar, and all else is at 0 K. With the Fermi level less than 1.75 eV above the valence-band top its energy is below zero, so it would form until it had pushed the Fermi level back.", "HSE06 often makes so wide a gap too narrow, by a few tenths of an eV or, in the widest, by over 2 eV, so levels may lie further from one edge or both than is given, and one just inside the true gap may be missed. The edges' error also passes into the formation energies of charged states, and of those with a shallow or localised carrier.", "The chemical potentials rest on energies at 0 K in r²SCAN, by our DFT code, of the elements, the host and any competing phases, each relaxed within its symmetry and searched for lower magnetic states in small cells. Those phases were picked from lists of known and predicted crystals by earlier calculations and learned potentials' estimates, so one may have been missed. Unmeasured cells that seem to be only the host with a little of the guest weren't counted.", "The potentials depend on a compound of which our lists have no measured structure. If it isn't really so stable, the defect would usually cost less."], "on HSE06": ["Our DFT code then relaxed the perfect cell and seven of the defect's structures in HSE06, on the same lattice. The perfect cell's atoms hardly moved. The valence-band top is the perfect cell's highest level, moved by HSE06's step from its k-point to the true top, and the gap of 3.6 eV is HSE06's by our DFT code.", "A charge of +5 isn't counted, since in r²SCAN the last carrier at +5 lies on the host, and is repelled by the defect.", "At each structure's end our DFT code searched for a lower electronic state, with the net spin free. The atoms were held in that search, so it can miss a state that is lower only once they have moved. At a charge of 0 the state that counts is that search's, with opposed moments and no net spin, and lies 1.26 eV below the state with no net spin from which the search began, which is part of its gain on relaxing.", "At a charge of 0 the defect was also relaxed from the structure and spin that it has in DD-RSH-CAM, which gave no clearly lower state that it holds tightly.", "With r²SCAN, VASP also relaxed the states that are stable or nearly so in a larger supercell, of 117 atoms whose images lie 12.8 Å apart, and corrected them likewise. That changed their energies by +0.04 eV at +5, −0.05 eV at +4, −0.02 eV at +3 and −0.01 eV at +2. HSE06 wasn't run in that cell, and its energies at those charges are given the same changes. Any other charge takes the change of the nearest one that was repeated.", "As the Fermi level rises through the gap, the defect's charge seems to go from +5 to +4, then +2, then +1, then 0. (+5/+4) isn't settled, and came out 0.35 eV above the valence-band top and 3.28 eV below the conduction-band bottom. (+4/+2) lies 2.55 eV above the valence-band top and 1.08 eV below the conduction-band bottom. It takes more than one electron at once (negative U), and there the charge +3 lies 0.16 eV higher. (+2/+1) lies 2.93 eV above the valence-band top and 0.70 eV below the conduction-band bottom. (+1/0) lies 2.97 eV above the valence-band top and 0.66 eV below the conduction-band bottom. No negative state was found to be stable in the gap.", "Counting from the valence-band top, the study from r²SCAN's energies, in the same gap, has (+5/+4) at 0.24 eV; (+4/+2) at 2.08 eV; (+2/+1) not settled; (+1/0) not settled. Not all of that study's levels are settled.", "At a charge of +4, it has 4 O at 1.86 Å. At a charge of +5, with one unpaired electron and 89% of the atoms' spin on two O, it has 5 O at 1.82 to 2.12 Å. At a charge of +2, with two unpaired electrons and 62% of the atoms' spin on one Ti, it has 8 O at 2.24 Å. At a charge of +1, with one unpaired electron and 74% of the atoms' spin on one Ti and one Ce, it has 8 O at 2.17 to 2.26 Å. At a charge of 0, it has 8 O at 2.17 to 2.27 Å.", "The defect's own relaxation in HSE06 gained 0.14 eV at +5, 0.17 eV at +4, 0.06 eV at +3, 0.02 eV at +2, 0.42 eV at +1 and 1.45 eV at 0. At a charge of +1 and 0 a carrier has a wide orbital, which in so small a cell gains up to 0.16 eV too much by exchange with itself, so it may be bound that much less.", "The following capture's numbers are only for information, and aren't settled, since one of its two states isn't counted as stable. At a charge of +2 the defect can capture a hole from the valence-band top, which frees 2.39 eV. The atoms then move, by 4.4 amu^½ Å in mass-weighted distance, and give 0.77 eV to phonons, so the emission peaks at 1.62 eV. Of that relaxation, 0.31 eV is the correction for the cell's size, mostly for the ions' polarisation beyond it. The motion and its forces are only those within the cell. By the forces that set off that motion, the phonons' mean energy is 48 meV, and so the Huang–Rhys factor is 16. That makes the band 0.45 eV wide at half its height in the cold, and 0.53 eV at 300 K. The two states' parabolas cross 0.85 eV up, which is the classical barrier to capture without light. Any error in HSE06's gap passes into these energies. This capture is at the level (+3/+2), 2.39 eV above the valence-band top and 1.24 eV below the conduction-band bottom. That isn't among the levels above, since the state at a charge of +3 misses being stable by 0.16 eV where it comes nearest. In that state, with one unpaired electron and 59% of the atoms' spin on one Ti, it has 7 O at 1.98 to 2.36 Å.", "Where Ti has a partly filled d or f shell, its levels are less sure, since its starting structures and spins come from semilocal functionals, and a hybrid too can misplace such a shell. Much of the conduction-band bottom lies on Ce, whose 4f levels r²SCAN misplaces, so the defect's levels are less sure than usual. No run was made at a negative charge, since the search stops where PBEsol shows no level of the defect's own for more electrons, so such a state isn't ruled out. At a charge of +5 the correction for the cell's size is 1.2 eV. It takes the charge as a point, and hasn't been tested here at so high a charge, so what rests on that state is less sure than usual.", "The charge +1 is stable by only 0.02 eV, which is within this method's error, so it may not be stable at all. HSE06 often makes so wide a gap too narrow, by a few tenths of an eV or, in the widest, by over 2 eV, so levels may lie further from one edge or both than is given, and one just inside the true gap may be missed.", "The search can miss holes that are trapped on separate anions, and the hybrid was given a further start for them only where its notes say so, on one choice of atoms. So a state with several holes may lie lower than any here, by some tenths of an eV or more, which would move or add levels on the valence band's side."], "on DD-RSH-CAM": ["Our DFT code then relaxed the perfect cell and six of the defect's structures in DD-RSH-CAM, on the same lattice. The perfect cell's atoms hardly moved. The valence-band top is the perfect cell's highest level, moved by DD-RSH-CAM's step from its k-point to the true top, and the gap of 5.1 eV is DD-RSH-CAM's by our DFT code. DD-RSH-CAM's share of exact exchange falls from 100% at short range to 15% at long range, which is the inverse of the crystal's electronic permittivity, and is half way between at 0.3 Å. Where a band edge is made of f levels, DD-RSH-CAM's gap can be far too wide. In our tests of CeO₂ and ThO₂, whose f shells are empty, it is 5.0 and 7.3 eV, where HSE06 gives 3.6 and 6.1.", "A charge of +5 isn't counted, since in r²SCAN the last carrier at +5 lies on the host, and is repelled by the defect.", "At each structure's end our DFT code searched for a lower electronic state, with the net spin free. The atoms were held in that search, so it can miss a state that is lower only once they have moved. At a charge of 0 the state that counts is that search's, with opposed moments and no net spin, and lies 1.43 eV below the state with no net spin from which the search began, which is part of its gain on relaxing.", "With r²SCAN, VASP also relaxed the states that are stable or nearly so in a larger supercell, of 117 atoms whose images lie 12.8 Å apart, and corrected them likewise. That changed their energies by +0.04 eV at +5, −0.05 eV at +4, −0.02 eV at +3 and −0.01 eV at +2. DD-RSH-CAM wasn't run in that cell, and its energies at those charges are given the same changes. Any other charge takes the change of the nearest one that was repeated.", "As the Fermi level rises through the gap, the defect's charge seems to go from +5 to +4, then +2, then +1, then 0. (+5/+4) isn't settled, and came out 0.76 eV above the valence-band top and 4.37 eV below the conduction-band bottom. (+4/+2) lies 3.02 eV above the valence-band top and 2.11 eV below the conduction-band bottom. It takes more than one electron at once (negative U), and there the charge +3 lies 0.16 eV higher. (+2/+1) lies 3.35 eV above the valence-band top and 1.79 eV below the conduction-band bottom. (+1/0) lies 4.08 eV above the valence-band top and 1.06 eV below the conduction-band bottom. No negative state was found to be stable in the gap.", "Counting from the valence-band top, the study from r²SCAN's energies, in HSE06's gap of 3.6 eV, has (+5/+4) at 0.24 eV; (+4/+2) at 2.08 eV; (+2/+1) not settled; (+1/0) not settled. That puts (+5/+4) 3.39 eV and (+4/+2) 1.54 eV below HSE06's conduction-band bottom. Not all of that study's levels are settled.", "At a charge of +4, it has 4 O at 1.84 Å. At a charge of +5, with one unpaired electron and 90% of the atoms' spin on two O, it has 5 O at 1.82 to 2.13 Å. At a charge of +2, with two unpaired electrons and 68% of the atoms' spin on one Ti, it has 8 O at 2.25 Å. At a charge of +1, with one unpaired electron and 78% of the atoms' spin on one Ti and one Ce, it has 8 O at 2.16 to 2.29 Å. At a charge of 0, it has 8 O at 2.28 Å.", "The defect's own relaxation in DD-RSH-CAM gained 0.30 eV at +5, 0.34 eV at +4, 0.15 eV at +3, 0.06 eV at +2, 0.82 eV at +1 and 1.88 eV at 0.", "The following capture's numbers are only for information, and aren't settled, since one of its two states isn't counted as stable. At a charge of +2 the defect can capture a hole from the valence-band top, which frees 2.86 eV. The atoms then move, by 4.7 amu^½ Å in mass-weighted distance, and give 0.99 eV to phonons, so the emission peaks at 1.87 eV. Of that relaxation, 0.34 eV is the correction for the cell's size, mostly for the ions' polarisation beyond it. The motion and its forces are only those within the cell. By the forces that set off that motion, the phonons' mean energy is 49 meV, and so the Huang–Rhys factor is 20. That makes the band 0.52 eV wide at half its height in the cold, and 0.60 eV at 300 K. The two states' parabolas cross 0.88 eV up, which is the classical barrier to capture without light. Any error in DD-RSH-CAM's gap passes into these energies. This capture is at the level (+3/+2), 2.86 eV above the valence-band top and 2.27 eV below the conduction-band bottom. That isn't among the levels above, since the state at a charge of +3 misses being stable by 0.16 eV where it comes nearest. In that state, with one unpaired electron and 70% of the atoms' spin on one Ti, it has 7 O at 1.99 to 2.37 Å.", "Where Ti has a partly filled d or f shell, its levels are less sure, since its starting structures and spins come from semilocal functionals, and a hybrid too can misplace such a shell. Much of the conduction-band bottom lies on Ce, whose 4f levels r²SCAN misplaces, so the defect's levels are less sure than usual. No run was made at a negative charge, since the search stops where PBEsol shows no level of the defect's own for more electrons, so such a state isn't ruled out. At a charge of +5 the correction for the cell's size is 1.4 eV. It takes the charge as a point, and hasn't been tested here at so high a charge, so what rests on that state is less sure than usual.", "The search can miss holes that are trapped on separate anions, and the hybrid was given a further start for them only where its notes say so, on one choice of atoms. So a state with several holes may lie lower than any here, by some tenths of an eV or more, which would move or add levels on the valence band's side."]}, "run_times": ["HSE06 single point, with a search for lower states, in our DFT code, 2 runs (60 to 61 atoms): 368 to 1,674 s each on 8 vCPUs (AMD EPYC, Intel Xeon).", "HSE06 relaxation, with a search for lower states, in our DFT code, 9 runs (60 to 61 atoms): 157 to 8,414 s each on 8 vCPUs (AMD EPYC, Intel Xeon).", "HSE06 band edges of the host in our DFT code (3 atoms): 9 s on 16 vCPUs (AMD EPYC).", "DD-RSH-CAM single point, with a search for lower states, in our DFT code, 2 runs (60 to 61 atoms): 804 to 3,267 s each on 8 vCPUs (AMD EPYC, Intel Xeon).", "DD-RSH-CAM relaxation, with a search for lower states, in our DFT code, 8 runs (60 to 61 atoms): 226 to 13,891 s each on 8 vCPUs (AMD EPYC, Intel Xeon).", "DD-RSH-CAM band edges of the host in our DFT code (3 atoms): 10 s on 16 vCPUs (AMD EPYC).", "HSE06 single point of a reference in our DFT code (2 atoms): 37 s on 8 vCPUs (AMD EPYC).", "r²SCAN single point, with a search for lower states, in our DFT code, 4 runs (60 to 61 atoms): 41 to 236 s each on 8 vCPUs (AMD EPYC, Intel Xeon).", "r²SCAN single point of a reference in our DFT code (2 atoms): 6 s on 8 vCPUs (AMD EPYC).", "G₀W₀ of the host in our DFT code (3 atoms): 9 s on 16 vCPUs (AMD EPYC).", "G₀W₀ of a doped supercell in our DFT code (61 atoms): 106 s on 16 vCPUs (Intel Xeon)."]}